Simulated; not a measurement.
{"formula": "NiCu3", "space_group": "Pm-3m", "property": "barrier to an atom's migration", "of": {"atom": "Cu", "mechanism": "vacancy", "path": "the easiest"}, "method": {"name": "r²SCAN in a supercell, on paths from nudged elastic bands in the learned potential PET-MAD", "program": "The DFT code, with UPET 0.3.1 and ASE 3.30 for the paths", "known_error": "For vacancies in eight pure metals in our tests, plain r²SCAN missed measured barriers by 0.12 eV on average."}, "notes": ["The barrier is the least energy, above the lowest form of one isolated vacancy, at which the hops that were found join into an endless path. The energy to make the vacancy, its binding to other defects, and zero-point motion are left out.", "The supercell has 64 atoms and repeats every 10.0 Å, with the crystal's lattice held. The vacancy is neutral, since the crystal is a metal.", "The potential's own values, the neighbours at the saddle and the size corrections come from structures that the learned potential PET-MAD relaxed and DFT didn't. The potential was trained on r²SCAN.", "For the vacancy and the saddle, DFT's energy is that of a structure which the potential relaxed and DFT didn't, since DFT's forces on it were already small. Only hops between Cu's own sites were tried, though in an alloy a path through another element's may be lower.", "Each energy has its own size correction, for the strain between the defect and its periodic copies, which the potential finds in a cell of 256 atoms.", "Fixed settings of the search for hops, unless a run says otherwise: BFGS relaxes the defect's forms to 0.015 eV/Å or for 150 steps, whichever comes first. A band starts with 5 to 9 images between its ends, and has springs of 1 eV/Å² and the improved tangent. FIRE moves it to 0.3 eV/Å or for 25 steps, and then, with its top image climbing and looser limits for the others, to 0.04 eV/Å or for 80 steps. A band that passes a resting place is split there. A top image that hasn't settled is then moved on its own, by BFGS. A hop is given up if its ends relax to other places, if over 0.12 eV/Å is left on its top image, or if an atom jumps over 2.2 Å between images. In a larger cell BFGS relaxes each form and saddle to 0.01 eV/Å or for 110 steps, with a saddle kept from moving along its band. Any band still running 120 minutes into the search is stopped, and so is any relaxation at 180 minutes.", "Fixed settings of DFT's correction of a hop: it takes up to 10 quasi-Newton steps, which start from the potential's force constants and move no atom over 0.2 Å. They end once the next is predicted to change the energy by under 0.02 eV, or 0.06 after the last that is allowed, and that change is added. A saddle whose first forces reach 0.15 eV/Å (rms) is also tested by a step off it, if any step is left."], "caution": "Some of these results are doubtful; see the notes after them.", "values": {"barrier_eV": 0.82, "path_crosses_the_crystal": "in all three directions", "hops_calculated_in_DFT": [{"between": "two Cu sites", "length_Å": 2.51, "direction": "along ⟨110⟩", "saddle_above_the_lowest_form_eV": 0.82}], "neighbours_of_the_moving_atom": {"at_the_limiting_saddle": "2 Ni at 2.32 Å and 4 Cu at 2.33 to 2.66 Å", "nearest_other_atom_there": "Cu at 2.73 Å", "nearest_Ni_there_had_they_not_moved": "2.14 Å", "nearest_Ni_when_it_is_on_its_lattice_site": "4 at 2.51 Å"}, "size_correction_in_the_barrier_eV": 0.04, "by_the_learned_potential_alone": {"barrier_eV": 0.83, "energies_along_the_limiting_hop_without_size_correction_eV": [0.0, 0.22, 0.62, 0.79, 0.62, 0.22, 0.0], "limiting_hop_bows_by_Å": 0.0}}, "structure": {"cell": {"a": 3.544}, "sites": [["Ni", "1a", 0, 0, 0], ["Cu", "3c", 0, 0.5, 0.5]], "relaxed_in": "r²SCAN", "starting_structure": "an ordered model of a disordered alloy, made by putting other elements into a structure from the Materials Project or the Crystallography Open Database and relaxing it with the learned potential PET-OMat"}, "ground_state": {"method": "r²SCAN", "program": "dft", "energy_above_hull_meV_per_atom": 32, "magnetic_order": "none"}, "notes_on_the_results": {"notes": ["On the potential's vacancy and saddle, r²SCAN found forces of 0.02 eV/Å (rms), so small that the energy to be gained by relaxing was only estimated.", "In the supercell the potential has 0.79 eV for the saddle that limits its own easiest path, and on the same structures, with no atom moved, a second potential, PET-OMat, has 0.79 eV.", "The search follows a limited number of forms and hops, and can miss a lower path. Of 3 candidate hops, 1 was followed to a saddle.", "The remaining notes are on the crystal's structure and ground state.", "Another structure of this formula, one built by analogy with a form of PdCu₃, in space group P4/mmm, lies 6 meV per atom below the crystal."]}, "run_times": {"this_property": ["The learned potential PET-MAD, relaxations and nudged elastic bands for a vacancy's hops (63 atoms, at least 1 path, minima and saddles relaxed again with 255 atoms): 78 s on 16 vCPUs (AMD EPYC).", "The learned potential PET-MAD, finite-difference Hessian to precondition DFT's steps, 2 runs (63 atoms): 74 s each on 4 vCPUs (AMD EPYC).", "r²SCAN single point, 2 runs (63 atoms, 4×4×4 k-mesh): 45 s to 1.8 min each on 16 vCPUs (AMD EPYC).", "Together these used 71 vCPU-minutes."]}}